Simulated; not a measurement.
{"title": "The residual resistivity of NiAl (CsCl type) with Ag on sites of Al, 6.1 for each 100 of all its sites, which is 12% of its Al sites", "composition, at.%": {"Ni": 50.0, "Al": 43.9, "Ag": 6.1}, "the perfect crystal": "NiAl (CsCl type), Pm-3m (221)", "series": ["The residual resistivity of NiAl (CsCl type) with Ag on sites of Al", "The residual resistivity of NiAl (CsCl type) with defects, about 6 for each 100 of all the crystal's sites", "The residual resistivity of aluminides with Ag on sites of Al, about 6 for each 100 of all the crystal's sites"], "method": "The Kubo–Greenwood formula, summed by our own script on the levels and velocities of plane-wave PAW DFT in VASP 6.6.1, in r²SCAN, PBEsol and LDA, all on structures that PBEsol relaxed at 400 eV on 2×2×2 k-points. Each method has one self-consistent run on each cell, on 8 other inequivalent k-points, at 400 eV, with a Gaussian smearing of 0.1 eV and the PBE PAW datasets Al, Ni and Ag. These cells have no spin, since PBEsol, begun with parallel moments, had kept none over 0.15 μB by the end of its relaxation, though its iterations can lose weak ones. A periodic cell conducts perfectly by itself, so each one's conductivity, as a mean over directions, was summed with an added scattering rate η of 0.1 to 0.5 eV (a Lorentzian's half width), and fitted to 1/(ρ + aη) + cη. The result is the cells' mean ρ, and the extrapolation is our own. The atoms are at rest, so it leaves out phonons, as well as grain boundaries, surfaces, spin–orbit coupling and localisation beyond the cell.", "structures found by": "Three supercells of different shapes each had 106 Ni and 106 Al sites. In each, 13 random Al atoms were replaced by Ag. Each cell was shaken and relaxed on the learned potential PET-MAD, and PBEsol then relaxed its atoms and its cell. The disorder is frozen in, and wasn't annealed. We didn't calculate whether the crystal would hold so much, or would hold it in this form, so a real film may instead have other defects, clusters or a second phase.", "our tests": "We compared about 680 of our results with about 3 defects for each 100 sites, in PBEsol, with the dilute limit by another method and program, which they needn't match exactly. In hosts with ample carriers, about 530 defects with no spin gave a median of 0.99 times that limit, with four fifths between 0.78 and 1.22 times, and all between 0.3 and 2.5. Another 70 weak scatterers, whose limit is under 5 µΩ·cm, gave 0.8 to 2.3 times, and 34 that were run with spin 0.2 to 1.9. In semimetals and other hosts with few carriers, 46 gave 0.1 to 3.3 times. That leaves out the cases that we call unresolved and ten whose guests lay in another place, and no larger amount was compared. The functionals share these errors, so their spread is no bound on them.", "lab check": "This method narrowly passed its lab check on crystals. r²SCAN (or PBEsol, for three with moments) was off by a factor of 1.32 on average, where our limit for passing is 1.35, against the measured residual resistivities of 21 crystals with 2 to 26% of vacancies or solutes. It gave 0.6 to 1.3 times the measured value, but 3.5 times for one nitride whose perfect crystal is unstable. It put in the right order all ten pairs that differ only in amount, and whose measured values differ by over 20%. None had interstitials or exchanged atoms, and none was of NiAl, TiN, Ru, Mo, Rh or Ir.", "results": {"r²SCAN": {"the residual resistivity, in µΩ·cm": 10.5, "the same from each cell alone, µΩ·cm": [10.1, 10, 11.3], "the same from η of 0.2 to 0.6 eV, µΩ·cm": 11.2, "the same for the perfect crystal, which should give zero, µΩ·cm": 0.3, "states at the Fermi level, per eV and atom": 0.45, "the perfect crystal's states there": 0.38}, "PBEsol": {"the residual resistivity, in µΩ·cm": 10.2, "the same from each cell alone, µΩ·cm": [9.8, 9.8, 11.0], "the same from η of 0.2 to 0.6 eV, µΩ·cm": 10.9, "the same for the perfect crystal, which should give zero, µΩ·cm": 0.3, "states at the Fermi level, per eV and atom": 0.47, "the perfect crystal's states there": 0.39}, "LDA": {"the residual resistivity, in µΩ·cm": 10.1, "the same from each cell alone, µΩ·cm": [9.7, 9.7, 11.0], "the same from η of 0.2 to 0.6 eV, µΩ·cm": 10.8, "the same for the perfect crystal, which should give zero, µΩ·cm": 0.3, "states at the Fermi level, per eV and atom": 0.46, "the perfect crystal's states there": 0.39}}, "the methods' range, as % of their mean": 4, "the resistivity over the number of defects for each 100 of all the sites, µΩ·cm": {"r²SCAN": 1.7, "PBEsol": 1.7, "LDA": 1.6}, "each element's rough share of the states at the Fermi level within the atoms' spheres, in r²SCAN, %": {"Ni": 90, "Al": 7, "Ag": 3}, "the relaxed cells, in PBEsol": {"density, g/cm³": 6.67, "the perfect crystal's density, g/cm³": 6.1, "swelling over the perfect crystal with as many sites, % by volume (unsure by 0.5 points or more)": 2.0, "the largest principal strain of any cell against the perfect crystal, at equal volumes, % (unsure by up to 2 points)": 0.8, "rms move of the atoms from their sites, Å": 0.09, "shortest and typical distance from an atom of the first element to the nearest of the second, Å": {"Ag–Ag": [2.8, 3.62], "Ag–Al": [2.72, 2.78], "Ag–Ni": [2.51, 2.55], "Al–Al": [2.79, 2.84], "Al–Ni": [2.35, 2.41], "Ni–Ni": [2.62, 2.75]}}, "the first cell": {"vectors, Å": [[-0.004, -11.51, 5.763], [2.873, -5.752, -11.52], [14.352, 2.88, 2.875]], "atoms, Å": [["Al", 4.25, -10.09, -7.14], ["Al", 4.23, -15.94, -4.3], ["Al", 4.36, -12.95, -4.35], ["Al", 4.3, -12.94, -1.49], ["Al", 4.28, -10.04, -4.29], ["Al", 4.28, -10.03, -1.47], ["Al", 4.27, -10.03, 1.4], ["Al", 4.33, -10.13, 4.35], ["Al", 4.26, -7.23, -7.2], ["Al", 4.26, -7.19, -4.31], ["Al", 4.29, -7.16, -1.41], ["Al", 4.33, -7.18, 4.4], ["Al", 4.24, -4.36, -7.2], ["Al", 4.31, -4.31, -4.34], ["Al", 4.28, -4.32, -1.41], ["Al", 7.19, -10.01, -7.17], ["Al", 4.35, -12.94, 1.41], ["Al", 4.31, -1.43, -1.45], ["Al", 4.26, -1.51, 1.44], ["Al", 7.18, -15.86, -4.27], ["Al", 7.16, -12.98, -1.48], ["Al", 7.19, -10.03, -4.29], ["Al", 7.23, -10.04, -1.47], ["Al", 7.14, -10.11, 1.38], ["Al", 7.24, -10.06, 4.33], ["Al", 7.18, -7.19, -7.16], ["Al", 7.17, -7.11, -4.33], ["Al", 7.19, -7.17, -1.47], ["Al", 7.1, -7.16, 1.49], ["Al", 10.0, -12.94, -4.34], ["Al", 7.19, -4.34, -7.14], ["Al", 7.19, -4.31, -1.53], ["Al", 7.12, -4.31, 1.44], ["Al", 10.1, -10.07, -7.16], ["Al", 7.24, -1.43, -1.53], ["Al", 7.16, -1.47, 1.46], ["Al", 10.1, -7.21, -7.2], ["Al", 10.05, -4.36, -10.03], ["Al", 10.09, -12.92, -1.47], ["Al", 10.09, -10.03, -4.24], ["Al", 10.07, -10.05, 1.38], ["Al", 10.1, -7.18, -4.32], ["Al", 10.07, -7.21, -1.43], ["Al", 10.03, -7.15, 1.43], ["Al", 9.98, -7.24, 4.33], ["Al", 12.94, -12.94, -4.31], ["Al", 10.1, -4.36, -7.23], ["Al", 10.05, -4.35, -4.37], ["Al", 10.08, -4.29, -1.42], ["Al", 10.05, -4.31, 1.44], ["Al", 10.06, -4.32, 4.33], ["Al", 10.03, -1.46, -4.32], ["Al", 10.05, -1.46, 1.39], ["Al", 12.94, -7.21, -7.22], ["Al", 10.06, 1.39, 1.39], ["Al", 12.99, -12.96, -1.44], ["Al", 12.95, -10.03, -4.31], ["Al", 12.87, -10.04, -1.43], ["Al", 12.9, -10.04, 1.42], ["Al", 12.84, -10.07, 4.3], ["Al", 12.96, -7.17, -4.34], ["Al", 12.93, -7.17, -1.42], ["Al", 12.94, -7.14, 1.46], ["Al", 12.94, -7.18, 4.31], ["Al", 12.89, -7.17, 7.25], ["Al", 12.93, -4.34, -7.23], ["Al", 12.92, -4.36, -4.32], ["Al", 12.92, -4.32, -1.44], ["Al", 12.92, -4.31, 1.45], ["Al", 12.9, -4.29, 4.31], ["Al", 15.82, -10.04, -4.3], ["Al", 12.94, -1.47, -4.34], ["Al", 12.86, -1.44, -1.47], ["Al", 12.94, -1.47, 1.44], ["Al", 12.91, -1.43, 4.3], ["Al", 12.92, 1.43, 1.43], ["Al", 15.83, -4.29, -7.21], ["Al", 15.77, -10.11, -1.42], ["Al", 15.78, -10.06, 1.44], ["Al", 1.42, -12.89, 1.43], ["Al", 15.77, -7.21, -4.29], ["Al", 15.76, -7.18, -1.39], ["Al", 1.42, -10.07, -1.39], ["Al", 1.42, -10.06, 4.25], ["Al", 15.75, -4.35, -4.28], ["Al", 15.76, -4.31, -1.44], ["Al", 1.4, -7.16, -1.47], ["Al", 1.49, -7.21, 1.51], ["Al", 15.75, -1.42, -4.35], ["Al", 1.41, -4.3, -4.34], ["Al", 1.4, -4.3, -1.5], ["Al", 1.47, -4.25, 1.45], ["Al", 1.42, -1.43, -1.47], ["Ni", 14.31, -2.8, 5.68], ["Ni", 14.34, -8.63, 8.49], ["Ni", 2.88, -14.42, -5.73], ["Ni", 2.91, -14.34, -2.86], ["Ni", 2.79, -11.46, -5.63], ["Ni", 2.85, -11.52, -2.88], ["Ni", 2.93, -11.56, -0.06], ["Ni", 2.95, -11.57, 2.9], ["Ni", 2.79, -8.7, -8.55], ["Ni", 2.82, -8.65, -5.71], ["Ni", 2.84, -8.62, -2.87], ["Ni", 2.85, -8.58, -0.13], ["Ni", 3.0, -8.68, 3.0], ["Ni", 2.8, -5.8, -8.48], ["Ni", 2.82, -5.76, -5.74], ["Ni", 2.84, -5.73, -2.91], ["Ni", 2.72, -5.73, -0.09], ["Ni", 2.85, -5.63, 2.97], ["Ni", 2.84, -2.86, -5.75], ["Ni", 2.85, -2.85, -2.93], ["Ni", 2.82, -2.86, -0.16], ["Ni", 2.91, 0.0, -0.04], ["Ni", 5.71, -14.59, -5.73], ["Ni", 5.65, -14.51, -2.85], ["Ni", 5.76, -11.33, -5.72], ["Ni", 5.7, -11.42, -2.85], ["Ni", 5.69, -11.44, -0.12], ["Ni", 5.72, -11.46, 2.9], ["Ni", 5.73, -8.63, -8.47], ["Ni", 5.71, -8.59, -5.72], ["Ni", 5.74, -8.58, -2.9], ["Ni", 5.79, -8.68, -0.08], ["Ni", 5.73, -8.77, 2.9], ["Ni", 5.76, -8.82, 5.8], ["Ni", 5.8, -5.75, -8.56], ["Ni", 5.63, -5.84, -5.8], ["Ni", 5.63, -5.8, -2.83], ["Ni", 5.86, -5.73, -0.13], ["Ni", 5.77, -5.64, 2.99], ["Ni", 5.6, -2.9, -5.92], ["Ni", 5.62, -2.9, -2.8], ["Ni", 5.83, -2.79, -0.11], ["Ni", 5.8, -2.83, 2.97], ["Ni", 5.76, -0.05, 0.02], ["Ni", 8.69, -14.47, -2.82], ["Ni", 8.62, -11.34, -5.71], ["Ni", 8.64, -11.49, -2.87], ["Ni", 8.63, -11.53, -0.05], ["Ni", 8.56, -11.44, 2.75], ["Ni", 8.65, -8.59, -5.72], ["Ni", 8.56, -8.51, -2.95], ["Ni", 8.52, -8.53, 0.05], ["Ni", 8.59, -8.64, 2.71], ["Ni", 8.6, -8.65, 5.93], ["Ni", 8.59, -5.81, -8.62], ["Ni", 8.73, -5.83, -5.82], ["Ni", 8.73, -5.79, -2.83], ["Ni", 8.6, -5.73, -0.01], ["Ni", 8.65, -5.7, 2.83], ["Ni", 8.77, -2.89, -5.9], ["Ni", 8.71, -2.98, -2.88], ["Ni", 8.54, -2.94, 0.03], ["Ni", 8.62, -2.9, 2.88], ["Ni", 8.49, -0.03, 0.11], ["Ni", 11.52, -14.39, -2.88], ["Ni", 11.56, -11.44, -5.67], ["Ni", 11.55, -11.58, -2.91], ["Ni", 11.54, -11.59, 0.03], ["Ni", 11.56, -11.51, 2.73], ["Ni", 11.53, -8.63, -5.74], ["Ni", 11.6, -8.51, -2.94], ["Ni", 11.56, -8.49, 0.07], ["Ni", 11.51, -8.54, 2.82], ["Ni", 11.52, -8.55, 5.8], ["Ni", 11.53, -5.8, -8.66], ["Ni", 11.52, -5.78, -5.8], ["Ni", 11.51, -5.75, -2.88], ["Ni", 11.48, -5.73, 0.0], ["Ni", 11.46, -5.76, 2.91], ["Ni", 11.48, -5.75, 5.76], ["Ni", 11.52, -2.89, -5.8], ["Ni", 11.53, -2.96, -2.96], ["Ni", 11.55, -2.95, 0.06], ["Ni", 11.48, -2.88, 2.87], ["Ni", 11.61, -0.03, 0.1], ["Ni", 11.5, -0.01, 2.86], ["Ni", 14.29, -14.49, -2.95], ["Ni", 14.3, -11.41, -2.91], ["Ni", 14.28, -11.42, 0.05], ["Ni", 14.34, -11.5, 2.88], ["Ni", 14.37, -8.62, -5.78], ["Ni", 14.36, -8.63, -2.85], ["Ni", 14.35, -8.62, 0.02], ["Ni", 14.28, -8.69, 2.85], ["Ni", 14.27, -8.68, 5.79], ["Ni", 14.36, -5.76, -5.79], ["Ni", 14.34, -5.77, -2.84], ["Ni", 14.35, -5.75, 0.02], ["Ni", 14.31, -5.65, 2.84], ["Ni", 14.21, -5.72, 5.76], ["Ni", 14.3, -2.99, -5.7], ["Ni", 14.33, -2.87, -2.88], ["Ni", 14.33, -2.86, -0.05], ["Ni", 14.37, -2.86, 2.9], ["Ni", 14.34, 0.01, -0.06], ["Ni", 14.3, -0.06, 2.81], ["Ag", 4.32, -7.14, 1.44], ["Ag", 4.31, -4.27, 1.39], ["Ag", 7.16, -12.99, -4.32], ["Ag", 7.19, -7.21, 4.37], ["Ag", 7.16, -4.34, -4.37], ["Ag", 7.13, -13.03, 1.38], ["Ag", 10.1, -9.98, -1.44], ["Ag", 10.06, -10.08, 4.33], ["Ag", 10.07, -1.41, -1.44], ["Ag", 15.73, -12.99, -1.42], ["Ag", 1.44, -10.05, 1.45], ["Ag", 4.31, -12.92, -7.16], ["Ag", 4.28, -7.21, -10.06]]}, "run_times": ["relaxations with the learned potential PET-MAD, and not DFT, 4 runs (212 atoms): 32 to 57 s each on 4 vCPUs (AMD EPYC).", "PBEsol test for moments, in VASP, 4 runs (212 atoms): 1,334 to 1,994 s each on 32 vCPUs (AMD EPYC, Intel Xeon).", "PBEsol relaxation, in VASP, 4 runs (212 atoms): 535 to 2,328 s each on 32 vCPUs (AMD EPYC, Intel Xeon).", "r²SCAN single point with optical matrix elements, in VASP, 6 runs (212 atoms): 2,941 to 6,875 s each on 32 vCPUs (AMD EPYC, Intel Xeon).", "PBEsol single point with optical matrix elements, in VASP, 6 runs (212 atoms): 1,692 to 2,571 s each on 32 vCPUs (AMD EPYC, Intel Xeon).", "LDA single point with optical matrix elements, in VASP, 6 runs (212 atoms): 1,559 to 3,003 s each on 32 vCPUs (AMD EPYC)."]}